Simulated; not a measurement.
{"formula": "KCuAm2S4", "space_group": "Cmcm", "property": "magnetic ground state among collinear orders", "method": {"name": "r²SCAN", "program": "dft", "known_error": "On compounds of Ce, Yb and the actinides in our tests, it told rightly whether a magnet has a net moment or is an antiferromagnet in 29 of 41, and gave moments to 30 of 43 that have no magnetic order."}, "notes": ["The moments are spins alone, and a site's is that within a sphere whose radius is about 0.4 of its atom's shortest bond.", "A label such as S1 counts that element's sites, in the structure's order.", "The values with spin–orbit coupling rest on a further run, with no atom moved and the spins started along c. All the others leave it out.", "The polarisation is averaged over about 0.1 eV.", "Nearly all the compounds of Am from which the hull is built are copies of like elements' compounds, so a missing competing phase is likelier than usual.", "A partly filled 5f shell has several states in r²SCAN, and a calculation can end in one that is up to 0.1 eV per atom above the lowest, with another gap and another ranking of the magnetic orders. In our tests against measurement, r²SCAN bound trivalent americium too weakly, by about 0.8 eV for each Am atom, and tetravalent by 0.4. So it can make americium divalent where it really isn't.", "The moments on americium are the spins alone, without the orbital moment. In trivalent americium, the usual kind, the orbital moment cancels the spin, so americium may really have no moment.", "The fillings of the 5f orbitals in these states weren't compared, so some of the difference between them may not be a coupling of the spins.", "r²SCAN can give a metal moments that are too large, or that the real one lacks, and can choose the wrong order."], "caution": "Some of these results are doubtful; see the notes after them.", "values": {"magnetic_order": "ferromagnetic", "kind_of_order_is_decided_in_this_method": true, "net_moment_μB_per_formula_unit": 12.0, "magnetisation_T": 0.73, "site_moments_μB": {"Cu": -0.15, "Am": 5.93, "S1": -0.13, "S2": -0.12, "S3": -0.12}, "spin_polarisation_at_fermi_level_percent": 100, "whole_band_gap_of_the_insulating_spin_eV": 2.38, "with_spin_orbit": {"sizes_of_spin_moments_μB": {"Cu": 0.13, "Am": 5.71}, "net_spin_moment_μB_per_formula_unit": 11.7}, "without_it_on_the_same_k_points": {"sizes_of_spin_moments_μB": {"Cu": 0.15, "Am": 5.93}, "net_spin_moment_μB_per_formula_unit": 12.0}, "list_of_orders": [{"order": "parallel spins", "energy_meV_per_magnetic_atom": 0}, {"order": "spins opposed in none of the Am–Am pairs at 4.03 Å, none at 4.10 Å, all at 5.27 Å and none at 5.70 Å", "energy_meV_per_magnetic_atom": 38}, {"order": "spins opposed in 1/3 of the Am–Am pairs at 4.03 Å, none at 4.10 Å, none at 5.27 Å and all at 5.70 Å", "energy_meV_per_magnetic_atom": 45}, {"order": "spins opposed in none of the Am–Am pairs at 4.03 Å, all at 4.10 Å, none at 5.27 Å and none at 5.70 Å", "energy_meV_per_magnetic_atom": 67}, {"order": "spins opposed in 1/3 of the Am–Am pairs at 4.03 Å, none at 4.10 Å, all at 5.27 Å and all at 5.70 Å", "energy_meV_per_magnetic_atom": 91}]}, "structure": {"cell": {"a": 4.029, "b": 13.709, "c": 13.821}, "sites": [["K", "4c", 0, 0.1054, 0.25], ["Cu", "4c", 0, 0.8353, 0.25], ["Am", "8f", 0, 0.3658, 0.0592], ["S", "4a", 0, 0, 0], ["S", "4c", 0, 0.4245, 0.25], ["S", "8f", 0, 0.2618, 0.6139]], "relaxed_in": "r²SCAN", "starting_structure": "a guess, made by putting other elements into another crystal's structure, with its cell estimated from like compounds, by learned potentials and a fit to DFT's volumes"}, "ground_state": {"method": "r²SCAN", "program": "dft", "energy_above_hull_meV_per_atom": 0}, "notes_on_the_results": {"notes": ["By their coarse meshes of k-points, the list's energies can be several meV off.", "The pairs that S bridges at over 140° are Am–S–Cu at 5.09 Å (176°), all opposed; and Am–S–Am at 5.27 Å (146°) and 5.70 Å (180°), all parallel.", "This is the lowest state found from 13 collinear starts. The list's distances and energies, per Am, are from rougher runs with fewer k-points, on the structure relaxed from parallel spins. With the two compared states relaxed and with the full k-points, the best other state lies 33 meV per Am higher. The list leaves out further states, from +98 up.", "It is a half-metal, with its gap in the minority spin. r²SCAN puts the filled 5f levels of americium too high and the empty ones too low, which can close a gap, and then makes its magnetic order and spin polarisation unreliable.", "Spin–orbit coupling takes the ground state's density of states at the Fermi level from 0.60 to 0.82 per eV per atom. So large a change may come from a sharp peak, and is then unreliable."]}}